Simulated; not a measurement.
{"formula": "Na6PbO5", "space_group": "I4mm", "property": "second-order optical susceptibility", "method": {"name": "r²SCAN perturbation theory to third order, for the electrons at low frequency with the ions held", "program": "The DFT code, with our own scripts for the figures over directions", "known_error": "In our tests on 17 crystals with gaps over 1.5 eV in r²SCAN, a main entry was typically 15% from the one measured with infrared light and at worst 3 times it, in NaNO₂, and small entries were far rougher."}, "notes": ["The response has local fields but no excitons, and keeps r²SCAN's own gap, which is about 1.8 eV on its k-mesh, though a mesh can miss the band edges.", "d is half of χ⁽²⁾, in Voigt's notation with x, y and z along a, b and c. Symmetry, and Kleinman's at low frequency, gives the entries that aren't listed, and all change sign in the inverted crystal.", "A powder's d is Kurtz and Perry's root mean square over orientations, which ignores phase matching. The largest d is a size, without its sign.", "Where a cation has a lone pair, as Pb, Bi and Sn can, r²SCAN can greatly overstate the polar distortion, as it did in PbTiO₃ and Sn₂P₂S₆.", "The tests that give the known error had no compound of Pb.", "The values leave out spin–orbit coupling.", "The remaining notes are on the crystal's structure and ground state.", "The gap in r²SCAN is typically 20 to 30% too narrow, by our tests."], "structure": {"cell": {"a": 7.71, "c": 5.522}, "sites": [["Na", "4b", 0, 0.5, 0], ["Na", "8c", 0.1986, 0.1986, 0.098], ["Pb", "2a", 0, 0, 0.6578], ["O", "2a", 0, 0, 0.2748], ["O", "8d", 0.2725, 0, 0.7603]], "relaxed_in": "r²SCAN", "starting_structure": "a calculated one from the Materials Project"}, "values": {"powder_d_pm_per_V": 2.73, "largest_d_with_pump_and_harmonic_polarised_alike_pm_per_V": 4.37, "light_polarised_for_that_d": "along c", "d_pm_per_V": {"d33": 4.37, "d31": 1.55}, "refractive_indices_for_light_polarised": {"across c": 1.831, "along c": 1.797}, "miller_ratio_pm_per_V": 0.221}, "ground_state": {"method": "r²SCAN", "program": "dft", "energy_above_hull_meV_per_atom": 0, "magnetic_order": "none"}, "notes_on_the_results": {"notes": ["Miller's ratio is the powder's d over the cube of the mean linear susceptibility. The run bounds its own numerical error at 0.02 pm/V in an entry of d."]}, "run_times": {"this_property": ["r²SCAN DFPT Raman tensors and χ⁽²⁾ with their ground state (12 atoms, 4×4×4 k-mesh, 6×6×6 k-mesh for the density and further k-points of its own for the field's response): 70 s on 16 vCPUs (AMD EPYC)."]}}